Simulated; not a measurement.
{"formula": "La3ZnAlS7", "space_group": "P6_3", "property": "electric field gradients and quadrupole couplings", "method": {"name": "r²SCAN", "program": "dft", "known_error": "In our tests on 74 crystals, 83 quadrupole couplings of various elements lay typically 10% from the measured ones, and within 25% four times in five, though small ones can be far off."}, "notes": ["The gradients are for atoms at rest. Vzz is the tensor's principal value of largest size. A coupling is the size of eQVzz/h, for the isotope's tabulated quadrupole moment Q (Stone, IAEA, INDC(NDS)-0833, 2021). A site's number counts its element's sites in the structure's order.", "The remaining notes are on the crystal's structure and ground state.", "The gap in r²SCAN is typically 20 to 30% too narrow, by our tests."], "caution": "The crystal's structure or ground state is in some doubt; see the notes after the results.", "values": {"sites": {"La": {"Vzz_1e21_V_per_m2": 9.19, "asymmetry": 0.77, "isotope": "139La", "quadrupole_coupling_size_MHz": 45.8, "highest_NQR_line_MHz": 9.18}, "Zn": {"Vzz_1e21_V_per_m2": 16.2, "asymmetry": 0.0, "isotope": "67Zn", "quadrupole_coupling_size_MHz": 47.7, "highest_NQR_line_MHz": 14.3}, "Al": {"Vzz_1e21_V_per_m2": -0.42, "asymmetry": 0.0, "Vzz_axis": "along c (towards a neighbouring S)", "isotope": "27Al", "quadrupole_coupling_size_MHz": 1.49, "highest_NQR_line_MHz": 0.448}, "S1": {"Vzz_1e21_V_per_m2": 3.85, "asymmetry": 0.0, "isotope": "33S", "quadrupole_coupling_size_MHz": 6.46, "highest_NQR_line_MHz": 3.23}, "S2": {"Vzz_1e21_V_per_m2": 5.93, "asymmetry": 0.39, "isotope": "33S", "quadrupole_coupling_size_MHz": 9.95, "highest_NQR_line_MHz": 5.1}, "S3": {"Vzz_1e21_V_per_m2": 3.85, "asymmetry": 0.04, "isotope": "33S", "quadrupole_coupling_size_MHz": 6.46, "highest_NQR_line_MHz": 3.23}}}, "structure": {"cell": {"a": 10.277, "c": 6.118}, "sites": [["La", "6c", 0.1376, 0.3752, 0], ["Zn", "2a", 0, 0, 0.0643], ["Al", "2b", "1/3", "2/3", 0.419], ["S", "2b", "1/3", "2/3", 0.7827], ["S", "6c", 0.0927, 0.2485, 0.5337], ["S", "6c", 0.1038, 0.5833, 0.2723]], "relaxed_in": "r²SCAN", "starting_structure": "a calculated one from the Materials Project"}, "ground_state": {"method": "r²SCAN", "program": "dft", "energy_above_hull_meV_per_atom": 7, "magnetic_order": "none"}, "notes_on_the_results": {"notes": ["By Löwdin's projections, Al's p orbital along the axis of Vzz holds 0.57 electrons, and the two across it 0.55 each on average. These counts move charge from anions to cations, so they compare only between sites with like neighbours, and to about 0.03 electron. So small an imbalance says little about the gradient.", "The remaining notes are on the crystal's structure and ground state.", "The crystal's relaxation moved far from the starting structure."]}, "run_times": {"this_property": ["r²SCAN single point with electric field gradients (24 atoms, 96 k-points): 14 s on 16 vCPUs (AMD EPYC).", "r²SCAN single point (24 atoms, 96 k-points): 31 s on 16 vCPUs (Intel Xeon).", "Together these used 12 vCPU-minutes."]}}